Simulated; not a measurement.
{"formula": "Nd3Ni2Sn7", "space_group": "Cmmm", "property": "Mössbauer parameters", "of": {"nucleus": "119Sn"}, "method": {"name": "r²SCAN", "program": "our DFT code", "known_error": "In our tests its isomer shifts missed 27 measured ones by 0.12 mm/s on average, and its splittings were typically a quarter off, and too large for tin(II)."}, "notes": ["The parameters are for atoms at rest. Velocities are for the γ ray of 23.87 keV. The splitting has the sign of eQVzz, for the excited level's tabulated quadrupole moment Q of −132 mb (Stone, IAEA, INDC(NDS)-0833, 2021). A site's number counts its element's sites in the structure's order.", "The isomer shift is against CaSnO₃ or SnO₂, from the density at the nucleus by a straight line that is fitted to the measured shifts of 27 sites. How well it ranks similar crystals hasn't been tested. Any hyperfine field from the 4f moments of Nd is left out.", "Spin–orbit coupling is left out, which can move the gradients at and beside Sn. In our tests it moved some heavy elements' by next to nothing, and Bi's in Bi₂Se₃ by over half.", "The remaining notes are on the crystal's structure and ground state.", "Nd is calculated as trivalent, with its 4f electrons held in the core, so their moment and levels are left out. Its PAW file is pslibrary's, regenerated with an added f projector that was set by agreement with VASP.", "The ground state's values with spin–orbit coupling are our DFT code's without it, plus the changes that VASP finds in r²SCAN, since our DFT code can't add it with our PAW files that hold 4f electrons in the core."], "values": {"sites": {"Sn1": {"isomer_shift_mm_per_s": 2.42, "quadrupole_splitting_mm_per_s": -1.56, "Vzz_1e21_V_per_m2": 18.9, "asymmetry": 0.02, "Vzz_axis": "along b"}, "Sn2": {"isomer_shift_mm_per_s": 1.84, "quadrupole_splitting_mm_per_s": -0.95, "Vzz_1e21_V_per_m2": 11.1, "asymmetry": 0.44, "Vzz_axis": "along a"}, "Sn3": {"isomer_shift_mm_per_s": 2.05, "quadrupole_splitting_mm_per_s": -1.53, "Vzz_1e21_V_per_m2": 18.4, "asymmetry": 0.17, "Vzz_axis": "along c"}, "Sn4": {"isomer_shift_mm_per_s": 2.07, "quadrupole_splitting_mm_per_s": -1.57, "Vzz_1e21_V_per_m2": 18.9, "asymmetry": 0.09, "Vzz_axis": "along a"}}, "mean_isomer_shift_mm_per_s": 2.05}, "structure": {"cell": {"a": 4.591, "b": 27.448, "c": 4.571}, "sites": [["Nd", "2a", 0, 0, 0], ["Nd", "4j", 0, 0.3148, 0.5], ["Ni", "4i", 0, 0.1283, 0], ["Sn", "2c", 0.5, 0, 0.5], ["Sn", "4i", 0, 0.2184, 0], ["Sn", "4i", 0, 0.4096, 0], ["Sn", "4j", 0, 0.0901, 0.5]], "relaxed_in": "r²SCAN", "starting_structure": "a calculated one from the Materials Project"}, "ground_state": {"method": "r²SCAN", "program": "our DFT code", "energy_above_hull_meV_per_atom": 21, "magnetic_order_without_4f_moments": "none"}, "notes_on_the_results": {"notes": ["By Löwdin's projections, Sn1's valence shell holds 1.50 s and 2.52 p electrons, of which the p orbital along the axis of Vzz holds 0.70 electrons, and the two across it 0.91 each on average; Sn3's valence shell holds 1.45 s and 2.76 p electrons, of which the p orbital along the axis of Vzz holds 0.80 electrons, and the two across it 0.98 each on average; Sn4's valence shell holds 1.46 s and 2.74 p electrons, of which the p orbital along the axis of Vzz holds 0.79 electrons, and the two across it 0.98 each on average. These counts move charge from anions to cations, so they compare only between sites with like neighbours, and to about 0.03 electron. In our tests such counts followed large changes of a gradient, but not always those of about 10%. In a few test crystals an s electron was worth about +3.6 mm/s of shift, and a p electron −0.4."]}, "run_times": {"this_property": ["Our DFT code, r²SCAN single point with electric field gradients, 2 runs (12 atoms): 19 s (324 k-points) and 24 s (630 k-points) on 16 vCPUs (AMD EPYC).", "Our DFT code, r²SCAN single point (12 atoms, 324 k-points): 21 s on 16 vCPUs (AMD EPYC).", "Together these used 17 vCPU-minutes."]}}